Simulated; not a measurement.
{"material": "amorphous SiO₂/largely crystalline HfO₂ with an oxide layer of 75% Ba and 25% Dy", "family": "dipole layers between amorphous silica and largely crystalline hafnia", "design": {"dopant": "Ba", "codopant": "Dy", "share": 25}, "added_cations_1e14_per_cm2": {"Ba": 5.44, "Dy": 1.81}, "method": "Learned potentials made this structure. NEP89 quenched the two films, and PET-MAD relaxed them, and then, with every mass set to 25 u, melted the middle of the stack at 5000 K, held it at 3200 K for 4.5 ps, cooled it to 1400 K in 9 ps and then to 100 K, and relaxed it. r²SCAN in our DFT code at 500 eV (PAW, Γ point, dipole correction) then relaxed it for up to 12 steps, towards 0.12 eV/Å. Atoms tagged 0 stayed where the potentials put them, and those tagged 2 moved as one body. The undoped stacks' and crystalline oxides' values were calculated beforehand in our DFT code, with the same PAW files. A threshold shift is the vacuum step of a blank, which is the same stack with a layer of HfO₂, less this stack's. The learned potential is poor for open 4f shells, so it melted Y in place of Dy, and only the DFT relaxation tells the two apart. There Dy is trivalent, with its 4f electrons held in the core, so their levels are left out of the gap.", "check_against_measurements": "This method missed its check: for six elements, differences between mean shifts were 0.32 V off, where 0.25 was allowed and predicting no change gives 0.44. That supports a large change's direction, and not its size. The other quantities are unchecked. No measured shift was compared for Ba. Measured with Dy alone, in other stacks: about −0.25 V from a 1 nm cap, of which an unknown share reached the interface (Van Elshocht et al., Journal of Vacuum Science and Technology B 27, 209, 2009).", "limits": "There is no silicon channel, gate metal or fixed charge, and the layer was put at the interface by hand. The potentials have no explicit long-range electrostatics. PET-MAD's energies favour large dipoles more than r²SCAN's do, so it probably exaggerates differences between layers. The slab's free faces can set its gap. The melt's height is fixed by an assumed volume for each oxide, which the added thickness mostly repeats.", "note": "This is one small glass. Its step scatters from glass to glass by 0.6 to 1.2 V, depending on the layer, so only the mean of many is a prediction. A state's shares are as our DFT code divides it among the atoms, and another division would give other shares.", "caution": "Some of these results are doubtful; see the notes after them.", "zero_of_the_shifts": "The blank only adds HfO₂ to HfO₂, which should shift nothing, yet its vacuum step lies 0.26 ± 0.05 V from that of the stack with no layer, for an unknown cause. So the zero of these shifts is unsure by about that much, and those from the blank were mostly more negative than the measured ones.", "threshold_shift_of_all_cells_V": {"mean": -1.202, "standard_error": 0.08, "cells": 128, "mean_from_the_stack_with_no_layer": -0.937}, "r2SCAN": {"vacuum_step_hafnia_less_silica_eV": 0.54, "slab_gap_eV": 3.448, "highest_filled_state_shares": {"O": 0.94, "Si": 0.0, "Hf": 0.02, "Ba": 0.03, "Dy": 0.01}, "lowest_empty_state_shares": {"O": 0.7, "Si": 0.23, "Hf": 0.01, "Ba": 0.06, "Dy": 0.01}, "threshold_shift_V": -2.37, "largest_force_left_eV_per_angstrom": 0.091, "dopants": {"Ba": {"effective_coordination_number": 5.18, "oxygen_bond_angstrom": 2.652, "share_of_its_oxygens_on_Si": 0.58, "share_of_its_oxygens_on_Hf": 0.42}, "Dy": {"effective_coordination_number": 4.75, "oxygen_bond_angstrom": 2.242, "share_of_its_oxygens_on_Si": 0.73, "share_of_its_oxygens_on_Hf": 0.27}}, "Si_O_Si_bridges": 42, "oxygens_on_one_Si": 12, "O_O_bonds": 0}, "structure_from_the_learned_potentials": {"cell_angstrom": [10.5, 10.5, 30.0], "elements": "O O Si O O Si O O O O Si Si O Si O O Si Si Si O Si O O O Si Si O O O O Si Si O O O O Si O O O O O Si O Si Si O Si O O O O Si O O O O O O O O Si O Si Si Si O O Si O O O O O Hf O O O O O O Hf Hf Hf Hf O Hf Hf O O O O O O O Hf O Hf O O O O O O Hf O Hf Hf O O Hf O Hf O O O O O Hf Hf Hf O O Hf O O O Hf O O O Hf Hf O O Hf O O O O Hf Hf O O Ba Ba O Ba O O Ba O Ba Dy Ba O O O O Dy O", "tags": "10011100110111100111001010010100011010000001010000110001011001111111010121122121211112211111222221211221122211222122111111112222111221221211222211111111111111111", "positions_angstrom": [[1.024, 5.569, 12.02], [4.109, 6.675, 7.59], [1.584, 4.051, 8.113], [9.377, 8.859, 14.618], [6.995, 5.151, 11.63], [1.515, 4.253, 11.251], [2.352, 7.379, 5.837], [8.678, 5.124, 7.73], [3.161, 2.056, 10.12], [8.803, 3.662, 9.828], [1.629, 8.667, 6.557], [7.633, 4.32, 13.013], [0.069, 7.92, 12.484], [1.314, 9.61, 9.279], [4.523, 6.326, 13.912], [1.655, 8.47, 8.184], [7.398, 9.168, 8.646], [1.28, 6.906, 12.899], [9.209, 10.215, 10.756], [4.244, 1.58, 12.47], [3.836, 0.393, 6.415], [2.869, 3.189, 7.645], [1.326, 6.786, 14.482], [0.127, 3.354, 7.949], [1.25, 4.007, 17.077], [7.943, 5.652, 6.366], [7.91, 9.407, 5.546], [10.466, 9.412, 10.109], [6.96, 10.434, 7.726], [5.033, 8.562, 12.543], [5.672, 6.67, 8.01], [6.789, 10.482, 6.105], [5.194, 10.15, 5.865], [1.378, 0.612, 8.584], [2.692, 7.611, 12.38], [5.534, 3.272, 6.771], [10.267, 9.306, 13.351], [0.074, 8.82, 6.069], [6.182, 8.06, 8.706], [6.534, 6.389, 6.678], [7.602, 4.289, 5.494], [2.514, 9.981, 6.163], [3.943, 3.288, 6.416], [2.693, 9.95, 10.174], [9.007, 8.393, 6.272], [4.288, 7.123, 12.549], [3.984, 0.674, 8.02], [2.973, 6.073, 6.584], [8.116, 2.613, 7.397], [3.692, 1.853, 5.661], [0.431, 3.066, 11.383], [1.781, 4.48, 9.68], [9.042, 3.619, 8.245], [3.614, 4.779, 5.762], [7.008, 1.477, 5.461], [4.696, 6.241, 11.2], [8.846, 6.849, 5.719], [2.878, 3.778, 12.019], [8.524, 3.094, 12.357], [8.65, 8.45, 7.87], [5.913, 5.393, 8.978], [2.896, 0.823, 9.184], [9.272, 1.274, 10.478], [9.379, 2.784, 11.055], [3.943, 2.694, 11.381], [5.702, 5.097, 10.612], [3.668, 10.219, 14.853], [5.154, 3.579, 10.77], [7.038, 2.917, 6.231], [7.848, 9.546, 10.148], [1.665, 5.462, 7.335], [6.628, 3.591, 14.009], [0.439, 5.972, 24.533], [9.194, 2.411, 20.883], [2.662, 4.159, 20.37], [8.079, 7.714, 22.524], [5.359, 0.718, 22.719], [1.459, 6.137, 20.043], [8.124, 2.462, 24.478], [6.496, 0.642, 18.701], [0.434, 2.472, 24.538], [5.307, 9.468, 19.023], [2.688, 7.687, 20.437], [10.195, 5.878, 18.882], [5.333, 5.97, 19.379], [0.432, 9.475, 24.539], [6.831, 4.213, 24.106], [7.893, 7.749, 20.43], [9.246, 9.554, 20.861], [5.587, 2.62, 16.888], [6.564, 4.459, 18.759], [6.68, 5.956, 20.858], [8.079, 4.211, 22.52], [8.124, 9.459, 24.484], [5.358, 4.218, 22.716], [1.581, 7.724, 24.11], [0.109, 0.72, 22.722], [2.66, 0.752, 20.342], [2.829, 7.729, 22.523], [3.941, 2.484, 20.814], [9.473, 7.796, 19.084], [8.079, 0.71, 22.526], [5.358, 7.721, 22.718], [10.48, 2.948, 16.969], [5.282, 2.49, 18.828], [0.107, 7.723, 22.723], [4.243, 2.469, 23.005], [6.83, 7.714, 24.109], [9.204, 0.733, 18.823], [9.225, 4.09, 18.984], [1.579, 0.723, 24.113], [8.128, 5.958, 24.479], [9.494, 2.468, 23.007], [6.682, 2.485, 20.418], [5.682, 2.466, 24.533], [2.875, 9.474, 24.483], [6.479, 7.617, 18.941], [1.422, 2.449, 20.702], [7.8, 4.211, 20.438], [10.469, 9.596, 19.031], [10.466, 2.39, 19.238], [3.963, 0.79, 18.82], [3.983, 9.482, 20.809], [7.796, 0.705, 20.354], [2.83, 4.221, 22.52], [2.88, 5.973, 24.474], [2.877, 2.476, 24.482], [9.496, 5.967, 23.007], [1.496, 9.314, 20.296], [9.008, 6.145, 17.218], [5.21, 9.195, 17.087], [9.492, 9.47, 23.01], [6.828, 0.713, 24.11], [6.739, 9.468, 20.605], [5.686, 5.967, 24.53], [4.247, 5.97, 23.001], [9.21, 5.922, 20.8], [0.108, 4.218, 22.722], [3.936, 5.941, 20.928], [1.242, 0.812, 18.768], [1.584, 4.221, 24.108], [4.242, 9.47, 23.008], [5.681, 9.466, 24.536], [2.83, 0.727, 22.526], [3.47, 7.755, 16.13], [4.233, 3.816, 14.604], [1.01, 5.631, 17.05], [7.585, 7.605, 12.729], [0.674, 8.894, 17.24], [3.885, 7.552, 18.848], [1.668, 0.762, 16.137], [1.09, 10.181, 13.518], [6.042, 0.449, 15.743], [3.314, 10.054, 12.83], [7.972, 4.005, 16.458], [4.047, 4.291, 18.918], [1.38, 3.898, 18.742], [8.447, 5.477, 13.777], [9.118, 9.972, 12.342], [10.265, 7.312, 15.988], [2.429, 3.4, 16.218]]}, "structure_after_r2SCAN": {"cell_angstrom": [10.5, 10.5, 30.0], "elements": "O O Si O O Si O O O O Si Si O Si O O Si Si Si O Si O O O Si Si O O O O Si Si O O O O Si O O O O O Si O Si Si O Si O O O O Si O O O O O O O O Si O Si Si Si O O Si O O O O O Hf O O O O O O Hf Hf Hf Hf O Hf Hf O O O O O O O Hf O Hf O O O O O O Hf O Hf Hf O O Hf O Hf O O O O O Hf Hf Hf O O Hf O O O Hf O O O Hf Hf O O Hf O O O O Hf Hf O O Ba Ba O Ba O O Ba O Ba Dy Ba O O O O Dy O", "tags": "10011100110111100111001010010100011010000001010000110001011001111111010121122121211112211111222221211221122211222122111111112222111221221211222211111111111111111", "positions_angstrom": [[0.889, 5.419, 11.908], [4.109, 6.675, 7.59], [1.584, 4.051, 8.113], [9.238, 8.626, 14.487], [7.008, 5.202, 11.584], [1.519, 4.134, 11.212], [2.352, 7.379, 5.837], [8.678, 5.124, 7.73], [3.203, 2.047, 10.086], [8.812, 3.673, 9.823], [1.629, 8.667, 6.557], [7.652, 4.445, 13.0], [-0.033, 7.807, 12.317], [1.295, 9.622, 9.266], [4.274, 6.087, 13.858], [1.655, 8.47, 8.184], [7.398, 9.168, 8.646], [1.144, 6.765, 12.764], [9.168, 10.235, 10.767], [4.215, 1.477, 12.439], [3.836, 0.393, 6.415], [2.869, 3.189, 7.645], [1.127, 6.57, 14.331], [0.127, 3.354, 7.949], [0.914, 3.428, 16.816], [7.943, 5.652, 6.366], [7.91, 9.407, 5.546], [10.424, 9.486, 10.062], [6.96, 10.434, 7.726], [4.913, 8.376, 12.534], [5.672, 6.67, 8.01], [6.789, 10.482, 6.105], [5.194, 10.15, 5.865], [1.385, 0.62, 8.563], [2.566, 7.457, 12.276], [5.534, 3.272, 6.771], [10.194, 9.125, 13.298], [0.074, 8.82, 6.069], [6.182, 8.06, 8.706], [6.534, 6.389, 6.678], [7.602, 4.289, 5.494], [2.514, 9.981, 6.163], [3.943, 3.288, 6.416], [2.676, 9.933, 10.154], [9.007, 8.393, 6.272], [4.141, 6.94, 12.529], [3.984, 0.674, 8.02], [2.973, 6.073, 6.584], [8.116, 2.613, 7.397], [3.692, 1.853, 5.661], [0.472, 2.9, 11.27], [1.818, 4.441, 9.662], [9.042, 3.619, 8.245], [3.614, 4.779, 5.762], [7.008, 1.477, 5.461], [4.611, 6.132, 11.153], [8.846, 6.849, 5.719], [2.88, 3.707, 11.993], [8.637, 3.259, 12.391], [8.65, 8.45, 7.87], [5.913, 5.393, 8.978], [2.897, 0.809, 9.187], [9.106, 1.295, 10.526], [9.373, 2.8, 11.064], [3.972, 2.635, 11.384], [5.692, 5.052, 10.607], [3.605, 9.965, 14.774], [5.205, 3.513, 10.789], [7.038, 2.917, 6.231], [7.818, 9.541, 10.149], [1.665, 5.462, 7.335], [6.593, 3.712, 13.918], [0.097, 5.375, 24.323], [8.873, 1.822, 20.659], [2.337, 3.574, 20.136], [7.738, 7.116, 22.314], [5.017, 0.121, 22.509], [1.146, 5.522, 19.757], [7.782, 1.864, 24.269], [6.164, 0.049, 18.516], [0.092, 1.875, 24.328], [4.982, 8.848, 18.876], [2.343, 7.077, 20.236], [9.846, 5.356, 18.633], [5.028, 5.374, 19.201], [0.09, 8.878, 24.329], [6.49, 3.616, 23.896], [7.563, 7.161, 20.244], [8.916, 8.983, 20.642], [5.283, 2.055, 16.712], [6.272, 3.867, 18.572], [6.35, 5.35, 20.676], [7.738, 3.613, 22.311], [7.782, 8.861, 24.274], [5.017, 3.621, 22.506], [1.24, 7.126, 23.9], [-0.233, 0.123, 22.512], [2.328, 0.149, 20.139], [2.488, 7.132, 22.313], [3.621, 1.88, 20.572], [9.105, 7.226, 18.897], [7.738, 0.112, 22.316], [5.017, 7.124, 22.508], [10.183, 2.321, 16.741], [4.966, 1.885, 18.683], [-0.235, 7.125, 22.513], [3.902, 1.871, 22.795], [6.488, 7.116, 23.899], [8.876, 0.158, 18.586], [8.959, 3.53, 18.775], [1.238, 0.126, 23.903], [7.787, 5.36, 24.269], [9.153, 1.87, 22.798], [6.369, 1.896, 20.226], [5.341, 1.869, 24.323], [2.533, 8.877, 24.274], [6.162, 7.017, 18.759], [1.097, 1.879, 20.489], [7.508, 3.625, 20.236], [10.133, 8.997, 18.783], [10.163, 1.804, 19.02], [3.619, 0.189, 18.594], [3.634, 8.892, 20.603], [7.493, 0.111, 20.153], [2.488, 3.624, 22.31], [2.538, 5.376, 24.264], [2.535, 1.879, 24.272], [9.155, 5.37, 22.797], [1.158, 8.683, 20.043], [8.633, 5.601, 17.002], [4.94, 8.59, 16.935], [9.151, 8.872, 22.8], [6.486, 0.116, 23.9], [6.405, 8.881, 20.422], [5.344, 5.369, 24.32], [3.905, 5.372, 22.792], [8.881, 5.34, 20.581], [-0.233, 3.62, 22.512], [3.596, 5.34, 20.714], [0.913, 0.204, 18.589], [1.242, 3.623, 23.898], [3.9, 8.873, 22.799], [5.34, 8.869, 24.327], [2.488, 0.13, 22.317], [3.056, 7.319, 16.049], [4.163, 3.455, 14.665], [0.59, 5.031, 16.788], [7.44, 7.693, 12.587], [0.328, 8.223, 17.038], [3.575, 6.977, 18.669], [1.575, 0.308, 16.08], [1.046, 9.944, 13.482], [5.971, -0.172, 15.775], [3.252, 9.912, 12.797], [7.704, 3.391, 16.378], [3.756, 3.702, 18.714], [1.158, 3.232, 18.448], [8.451, 5.635, 13.748], [9.099, 9.942, 12.334], [9.822, 6.72, 15.64], [2.074, 2.921, 15.86]]}, "notes_on_the_results": {"known_limit": "Where our DFT code holds a lanthanide's 4f shell in the core, it uses pslibrary's PAW files with an added f projector. That projector was set by agreement with VASP, so a repeat in VASP isn't wholly independent. "}, "run_times": ["melt and quench of 2 cells with the learned potential PET-MAD, 64 runs (161 atoms): 2,192 to 5,043 s each on 4 vCPUs (AMD EPYC, Intel Xeon).", "r²SCAN relaxation in our DFT code, 128 runs (161 atoms): 113 to 1,314 s each on 16 vCPUs (AMD EPYC, Intel Xeon).", "HSE06 single point in our DFT code, 4 runs (161 atoms): 537 to 1,134 s each on 16 vCPUs (AMD EPYC, Intel Xeon)."]}